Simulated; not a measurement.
{"formula": "Dy3TmS6", "space_group": "R-3", "property": "effective masses", "method": {"name": "r²SCAN+rVV10 without spin–orbit coupling or phonons, as the bare bands' conductivity masses, averaged over each edge's carriers at 300 K", "program": "Our DFT code and BoltzTraP2 26.3.1", "known_error": "We have no test with 4f electrons in the core, and in our tests against HSE06 with spin–orbit coupling, r²SCAN's mean masses were 8% off for the electrons of 12 semiconductors and 13% off for the holes of nine, which were mostly too light."}, "notes": ["A carrier's mass is the harmonic mean over directions.", "The distance to the next band is the least at one k-point, among the states within 0.1 eV of the edge.", "Real 4f levels, which are left out, can lie within the gap, and then take the place of a band edge.", "Spin–orbit coupling splits a degenerate valence top, and can make the holes' density-of-states mass lighter.", "Coordinates of k are in the reciprocal axes of the conventional cell.", "The remaining notes are on the crystal's structure and ground state.", "Dy and Tm are calculated as trivalent, with their 4f electrons held in the core, so those moments and levels are left out. Their PAW files are pslibrary's, regenerated with an added f projector that was set by agreement with VASP.", "Tm's empty 4f level may really lie below the conduction band, and narrow the gap.", "The gap in r²SCAN+rVV10 is usually too narrow, unless a real 4f level lies inside it."], "values": {"electron_mass_mₑ": 1.7, "electron_masses_by_direction_mₑ": {"in the ab plane": 2.6, "along c": 0.99}, "electron_density_of_states_mass_mₑ": 4.6, "effective_density_of_conduction_states_at_300_K_per_cm3": 2.5e+20, "conduction_bottom_at": "near k = (0.39, −0.22, 0.11)", "distance_to_the_next_conduction_band_eV": 0.0, "hole_mass_mₑ": 1.2, "hole_masses_by_direction_mₑ": {"in the ab plane": 1.0, "along c": 1.8}, "hole_density_of_states_mass_mₑ": 1.9, "effective_density_of_valence_states_at_300_K_per_cm3": 6.4e+19, "valence_top_at": "Γ", "distance_to_the_next_valence_band_eV": 0.0}, "structure": {"cell": {"a": 11.344, "c": 13.467}, "sites": [["Dy", "18f", 0.0501, 0.2705, 0.2021], ["Tm", "3a", 0, 0, 0], ["Tm", "3b", 0, 0, 0.5], ["S", "18f", 0.0193, 0.2105, 0.3973], ["S", "18f", 0.0312, 0.1932, 0.8765]], "relaxed_in": "r²SCAN+rVV10", "starting_structure": "a calculated one from the Alexandria database"}, "ground_state": {"method": "r²SCAN+rVV10", "program": "our DFT code", "energy_above_hull_meV_per_atom": 43, "magnetic_order_without_4f_moments": "none"}, "notes_on_the_results": {"notes": ["Two bands meet at the valence top, to within 5 meV."]}, "run_times": {"this_property": ["Our DFT code, r²SCAN+rVV10 single point with band energies, 6 runs (20 atoms, 3×3×3 k-mesh): from 7 s (bands at 20 k-points) to 29 s (bands at 320 k-points) on 16 vCPUs (AMD EPYC), summing to 1.9 min.", "Our DFT code, r²SCAN+rVV10 single point with band energies (20 atoms, 3×3×3 k-mesh, bands at 1 k-point): 7 s on 4 vCPUs (AMD EPYC).", "BoltzTraP2, band interpolation and Boltzmann transport (20 atoms, 7 bands, 536 irreducible k-points): 10 s on 4 vCPUs (AMD EPYC).", "Together these used 31 vCPU-minutes."]}}